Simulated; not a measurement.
{"series": "Cr in place of B at the dislocations of BAs", "what_changes": "the dislocation", "about": "These values are gathered from the members' own records, and the series may have further members that aren't given here. A pair of members is compared in the methods that have both. The methods disagree on it if two put it in opposite orders, each by more than any stated margin, and it's otherwise too close to tell if one is within that margin. Signs are counted likewise. A percentage is null where the mean size is within the margin. Agreement between methods doesn't show that they're right.", "quantities": [{"quantity": "the binding energy at the best place found, with the Fermi level at mid-gap unless a note says otherwise, in eV (positive for attraction)", "methods_and_checks": ["Plane-wave PAW DFT, on periodic arrays of dislocations 1 to 4 nm apart. r²SCAN relaxed the structures, and the other methods are single points. This kind of calculation missed its small check against measurements. In Si, r²SCAN binds neutral O 44% and neutral B 90% more strongly than measured, and neutral Au 53% more weakly, though measurements average over sites. A weaker check of sites, mostly against images of nitride alloys, passed with 9 of 10: in eight cases in GaN, AlN and diamond (four from one experiment) r²SCAN puts the solute on the observed side of the core, as its size alone would, and in GaN it picks the dislocation that gathers more Al, but not the one that gathers more Mg. Binding energies in other hosts, and the charge levels, are unchecked."], "members": [{"member": "90° Shockley partial (As core; double period)", "note": "Its charge is −1 at the core and +1 in the perfect crystal. Its Fermi level is 15% of the way up the gap. Its record lists doubts.", "r²SCAN": 2.79, "HSE06": 2.65, "dielectric-dependent r²SCAN hybrid": 2.64}, {"member": "90° Shockley partial (B core; double period)", "note": "In r²SCAN the clean cell would itself take up charge at that Fermi level, so the neutral line isn't the true reference there.", "r²SCAN": 1.86, "HSE06": 1.98, "dielectric-dependent r²SCAN hybrid": 1.94}, {"member": "30° Shockley partial (As core)", "note": "Its charge is −1 at the core and 0 in the perfect crystal. In r²SCAN the clean cell would itself take up charge at that Fermi level, so the neutral line isn't the true reference there. Its record lists other doubts.", "r²SCAN": 1.76, "HSE06": 1.96, "dielectric-dependent r²SCAN hybrid": 1.91}, {"member": "30° Shockley partial (B core)", "note": "In r²SCAN the clean cell would itself take up charge at that Fermi level, so the neutral line isn't the true reference there.", "r²SCAN": 1.54, "HSE06": 1.64, "dielectric-dependent r²SCAN hybrid": 1.6}], "agreement": {"margin": 0.03, "all methods": {"on_each_member's_sign": {"agree": 4, "disagree": 0}, "on_each_pair's_order": {"agree": 5, "disagree": 0, "too_close_to_tell": 1}}, "HSE06 against r²SCAN": {"on_each_member's_sign": {"agree": 4, "disagree": 0}, "on_each_pair's_order": {"agree": 5, "disagree": 0, "too_close_to_tell": 1}, "mean_difference": 0.07, "mean_absolute_difference_as_percent_of_the_mean_size": 7.0, "mean_absolute_difference_in_changes_between_members_as_percent_of_their_mean_size": 27.0}, "dielectric-dependent r²SCAN hybrid against r²SCAN": {"on_each_member's_sign": {"agree": 4, "disagree": 0}, "on_each_pair's_order": {"agree": 5, "disagree": 0, "too_close_to_tell": 1}, "mean_difference": 0.035, "mean_absolute_difference_as_percent_of_the_mean_size": 5.5, "mean_absolute_difference_in_changes_between_members_as_percent_of_their_mean_size": 23.9}}}]}